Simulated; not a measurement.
{"formula": "Tl3AtF2", "space_group": "P2_1/m", "property": "refractive index and optical absorption", "method": {"name": "r²SCAN+rVV10 by independent particles, moved to HSE06's gap, without excitons, local fields, phonons or spin–orbit coupling", "program": "dft", "known_error": "In our tests on 54 crystals with direct gaps over 1.2 eV, it missed the refractive index measured below the gap by 3% on average, while Abbe numbers were about a quarter too high, and absorption near the edge was often only half the measured."}, "notes": ["If p, d or f levels of Tl and At form a band edge, spin–orbit coupling mixes them, which can brighten a weak or forbidden transition, though not one that parity forbids.", "The onsets share the error of HSE06's gap. In our tests on ten halides of Tl or Pb, HSE06 without spin–orbit coupling missed the measured gap by 0.3 eV on average, either way.", "In our tests on five halides of Tl or Pb, HSE06's gap with the coupling was 0.4 to 1.0 eV narrower than the measured one.", "Coordinates of k are in the reciprocal axes of the conventional cell.", "The remaining notes are on the crystal's structure and ground state.", "Nearly all the compounds of At from which the hull is built are copies of like elements' compounds, so a missing competing phase is likelier than usual.", "Spin–orbit coupling, left out unless a result names it, is strong in At. In our r²SCAN tests it raised four astatides' formation energies by 0.2 eV per At atom, lowered KAtF₄'s by as much, and narrowed the astatides' gaps by up to 0.9 eV.", "Without spin–orbit coupling, the gap in r²SCAN+rVV10 of a halide of Tl or Pb is typically about 10% too narrow.", "With spin–orbit coupling a gap in r²SCAN+rVV10 is usually too narrow, so it needn't be nearer the real one than the gap without."], "caution": "Some of these results are doubtful; see the notes after them.", "structure": {"cell": {"a": 7.253, "b": 6.287, "c": 7.385, "beta": 98.66}, "sites": [["Tl", "2e", 0.123, 0.25, 0.4499], ["Tl", "2e", 0.17, 0.25, 0.9354], ["Tl", "2e", 0.6273, 0.25, 0.7978], ["At", "2e", 0.625, 0.25, 0.3219], ["F", "4f", 0.0978, 0.5028, 0.1944]], "relaxed_in": "r²SCAN+rVV10", "starting_structure": "a guess, made by putting other elements into another crystal's structure, with its cell estimated from like compounds, by learned potentials and a fit to DFT's volumes"}, "values": {"refractive_index_at_long_wavelengths": 2.38, "electronic_permittivity": 5.66, "refractive_index_at_589_nm": 2.58, "refractive_index_at_589_nm_by_polarisation": {"at 11° from a": 2.52, "along b": 2.56, "at 20° from c": 2.65}, "birefringence_at_long_wavelengths": 0.083, "birefringence_at_589_nm": 0.128, "abbe_number": 8.3, "onset_of_direct_absorption_at_1_per_μm_eV": 3.08, "onset_above_band_gap_eV": 0.32, "onset_of_direct_absorption_at_10_per_μm_eV": 3.19, "direct_absorption_at_589_nm_per_μm": 0, "efficiency_of_an_ideal_solar_cell_0.5_μm_thick_by_direct_absorption_percent": 3.4}, "ground_state": {"method": "r²SCAN+rVV10", "program": "dft", "energy_above_hull_meV_per_atom": 3, "magnetic_order": "none"}, "notes_on_the_results": {"notes": ["Every transition is moved up by 0.36 eV, which makes the least direct gap 2.97 eV, as in HSE06. The band gap in HSE06 is 2.76 eV, and without phonons nothing is absorbed between the two.", "The transition across r²SCAN+rVV10's least direct gap, at the zone-boundary point k = (0, 0, 0.5), is forbidden or nearly so: its Kane energy 2|p|²/m is under 0.01 eV. The first transition at that point whose mean Kane energy is 1 eV or more lies 0.68 eV higher.", "The polarisations' onsets lie close together: their spread, from where one reaches 1 per μm to where all do, is 0.06 eV.", "Up to 10 eV, the mean ε₂, smoothed by 0.1 eV, has a peak of 8.8 at 4.8 eV.", "Sunlight (AM1.5G) offers 3.4 mA/cm² above the band gap of 2.76 eV, of which a film 500 nm thick on a mirror, with no reflection at its front, absorbs 1.5 by direct transitions. With only the radiative loss of a perfect absorber with that gap, a film's efficiency would be 3.4%.", "Spin–orbit coupling, which is left out, narrows the least direct gap by 0.90 eV, and may move the onsets by as much. The absorption at 589 nm could then be much stronger. The Abbe number would be lower, with the edge so near to blue light. A solar cell's efficiency could be far from this one."]}, "run_times": {"this_property": ["HSE06 single point with band energies (12 atoms, 36 k-points, bands at 10 k-points): 19 s on 16 vCPUs (AMD EPYC).", "r²SCAN+rVV10 single point with independent-particle optics, 2 runs (12 atoms, 54 k-points): 50 s (1 k-point for the optics, 26 empty bands) and 22 min (60 empty bands, k·p interpolation between the k-points) on 4 vCPUs (Intel Xeon).", "Together these used 98 vCPU-minutes."]}}